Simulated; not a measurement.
{"material": "amorphous Ge₀.₉Al₀.₁O₁.₆₇N₀.₁₉ on Si", "family": "amorphous insulators on silicon, germanium and other cubic channels", "design": {"channel": "Si", "host": "Ge", "guest": "Al", "share": 0.1, "nitrogen": 0.1}, "what": "one periodic stack of amorphous Ge₀.₉Al₀.₁O₁.₆₇N₀.₁₉ and Si(001), with two interfaces", "formula": "Al4Ge40N10O87Si88", "method": "A stack is periodic, with two abrupt interfaces on Si(001), and has no native oxide, interlayer, hydrogen or fixed charge. The insulator has just enough extra anions to take the electrons of the faces' cut bonds. The insulator was melted and quenched between the faces by the learned potential PET-MAD, with every mass set to 25 u, under restraints that keep the channel whole, its back bonds free of anions, the anions apart and the film unpolarised. Then r²SCAN relaxed it for up to about eight steps at one k-point, with the channel's inner planes held, and lined up the two sides by the potentials at their atoms. The insulator's edges are medians over 6 cells of the glass alone, which PET-MAD quenched and r²SCAN relaxed. They are from PBE0 with 1/ε∞ of exact exchange, in one snapshot of PET-MAD's zero-point and 300 K vibrations. The channel's edges are HSE06's at r²SCAN's lattice, with the valence edge raised as spin–orbit coupling raises r²SCAN's. The code is our DFT code, but for the channel's lattice and spin–orbit shift and the glass's ε∞, which are VASP's.", "check_against_measurements": {"summary": "This method failed its check, against internal photoemission from one group on 12 channels and photoemission from seven groups on silicon. Between channels, a change in the insulator's conduction edge over the channel's valence edge was 0.68 eV off (root mean square), where 0.5 was allowed and predicting no change gives 0.70. A change of insulator was 0.69 eV off for electrons, against 0.64, and 0.87 for holes, against 0.92. Without silica, both were about twice as far off as predicting no change. Against internal photoemission, the conduction edges of insulators other than silica lay 0.5 eV too low on silicon, on average, and 0.5 eV too high on germanium. Barriers for holes were 0.7 eV too high on average, and Al₂O₃'s and HfO₂'s on silicon 0.9 to 2.3 eV too high. Nine of the alloy channels weren't compared, SiGe among them. The channel's gap, which the barrier for electrons subtracts, is unchecked, as are the density, the permittivity and the bonds.", "properties": {}}, "caveats": ["The potential feels no long-range field, and it sets where the ions near the interface end up, and so the interface's dipole. Melting eight pairs again in r²SCAN moved their mean barriers by up to 0.7 eV, and the standard errors leave that out.", "A stack has a gap if r²SCAN gives it over 0.3 eV at its one k-point. The others are averaged in, and the mean is unsound if they are the majority.", "By our own rule, a cell is partly crystallised if its cations' strongest Bragg peak is over half a perfect crystal's. Glassy ones have 0.15 to 0.4 of it, and some lie between.", "The hybrid's gaps of these glasses can miss those of real films by about 2 eV either way. Silica's is 9.9 eV against a measured 8.9 (Afanas'ev and Stesmans, 2000)."], "this_stack": {"electron_barrier_ev": null, "hole_barrier_ev": null, "r2scan_gap_at_one_k_point_ev": 0.022}, "mean_of_all_stacks": {"electron_barrier_ev": null, "hole_barrier_ev": null, "percent_with_a_gap": 10.0}, "partly_crystallised": false, "strongest_bragg_peak_of_the_cations": 0.241, "mean_atom_of_the_channel_faces": {"bonds_to_insulator_anions": 2.188, "bonds_to_insulator_cations": 0.0, "bonds_along_the_face": 0.0, "share_with_under_four_bonds": 0.0}, "largest_force_left_ev_angstrom": 0.11, "quench_ps": 13.8, "structure_from_learned_potential": {"lattice_angstrom": [[10.88, 0.0, 0.0], [0.0, 10.88, 0.0], [0.0, 0.0, 34.948]], "sites_fractional": [["Si", 0.9634, 0.9713, 0.3875], ["Si", 0.3051, 0.2246, 0.3972], ["Si", 0.0366, 0.5286, 0.3923], ["Si", 0.2167, 0.7472, 0.3869], ["Si", 0.5019, 0.0855, 0.3973], ["Si", 0.7331, 0.2477, 0.3891], ["Si", 0.4514, 0.4645, 0.3897], ["Si", 0.7689, 0.7534, 0.3922], ["Si", 0.1745, 0.4028, 0.3577], ["Si", 0.3804, 0.1248, 0.3435], ["Si", 0.1098, 0.8769, 0.3467], ["Si", 0.3741, 0.6342, 0.3535], ["Si", 0.6136, 0.3786, 0.3502], ["Si", 0.8736, 0.132, 0.3517], ["Si", 0.6104, 0.8686, 0.3624], ["Si", 0.8793, 0.6174, 0.3518], ["Si", 0.0171, 0.2572, 0.3162], ["Si", 0.2473, 0.996, 0.3103], ["Si", 0.9933, 0.7441, 0.3099], ["Si", 0.2619, 0.5152, 0.3095], ["Si", 0.5026, 0.2543, 0.3084], ["Si", 0.742, 0.9999, 0.3156], ["Si", 0.5008, 0.7545, 0.3146], ["Si", 0.7477, 0.4988, 0.3125], ["Si", 0.125, 0.125, 0.2724], ["Si", 0.375, 0.375, 0.2724], ["Si", 0.125, 0.625, 0.2724], ["Si", 0.375, 0.875, 0.2724], ["Si", 0.625, 0.125, 0.2724], ["Si", 0.875, 0.375, 0.2724], ["Si", 0.625, 0.625, 0.2724], ["Si", 0.875, 0.875, 0.2724], ["Si", 0.0, 0.0, 0.2335], ["Si", 0.25, 0.25, 0.2335], ["Si", 0.0, 0.5, 0.2335], ["Si", 0.25, 0.75, 0.2335], ["Si", 0.5, 0.0, 0.2335], ["Si", 0.75, 0.25, 0.2335], ["Si", 0.5, 0.5, 0.2335], ["Si", 0.75, 0.75, 0.2335], ["Si", 0.125, 0.375, 0.1946], ["Si", 0.375, 0.125, 0.1946], ["Si", 0.125, 0.875, 0.1946], ["Si", 0.375, 0.625, 0.1946], ["Si", 0.625, 0.375, 0.1946], ["Si", 0.875, 0.125, 0.1946], ["Si", 0.625, 0.875, 0.1946], ["Si", 0.875, 0.625, 0.1946], ["Si", 0.0, 0.25, 0.1557], ["Si", 0.25, 0.0, 0.1557], ["Si", 0.0, 0.75, 0.1557], ["Si", 0.25, 0.5, 0.1557], ["Si", 0.5, 0.25, 0.1557], ["Si", 0.75, 0.0, 0.1557], ["Si", 0.5, 0.75, 0.1557], ["Si", 0.75, 0.5, 0.1557], ["Si", 0.125, 0.125, 0.1167], ["Si", 0.375, 0.375, 0.1167], ["Si", 0.125, 0.625, 0.1167], ["Si", 0.375, 0.875, 0.1167], ["Si", 0.625, 0.125, 0.1167], ["Si", 0.875, 0.375, 0.1167], ["Si", 0.625, 0.625, 0.1167], ["Si", 0.875, 0.875, 0.1167], ["Si", 0.9998, 0.0018, 0.0787], ["Si", 0.2523, 0.2507, 0.0791], ["Si", 0.9993, 0.5034, 0.0767], ["Si", 0.2502, 0.7487, 0.0787], ["Si", 0.5038, 0.9965, 0.0762], ["Si", 0.752, 0.249, 0.0778], ["Si", 0.5027, 0.499, 0.0792], ["Si", 0.7456, 0.7536, 0.0757], ["Si", 0.1333, 0.3802, 0.0404], ["Si", 0.3789, 0.1265, 0.0408], ["Si", 0.1271, 0.8758, 0.0419], ["Si", 0.3737, 0.6212, 0.0419], ["Si", 0.6335, 0.3791, 0.0406], ["Si", 0.8932, 0.1418, 0.0407], ["Si", 0.6165, 0.8716, 0.0323], ["Si", 0.8788, 0.6335, 0.0376], ["Si", 0.043, 0.2302, 0.0009], ["Si", 0.2369, 0.0141, 0.0045], ["Si", 0.9806, 0.7892, 0.001], ["Si", 0.28, 0.484, 0.9985], ["Si", 0.4873, 0.2729, 0.0048], ["Si", 0.7451, 0.9333, 0.9793], ["Si", 0.5064, 0.7088, 0.9965], ["Si", 0.7371, 0.5216, 0.0002], ["O", 0.7119, 0.8339, 0.9463], ["Ge", 0.3257, 0.444, 0.5349], ["O", 0.6537, 0.8617, 0.7832], ["N", 0.3138, 0.3779, 0.3866], ["Ge", 0.8385, 0.5191, 0.9128], ["O", 0.2305, 0.7678, 0.6031], ["Ge", 0.6196, 0.5208, 0.8612], ["Ge", 0.3486, 0.2235, 0.6487], ["Ge", 0.7569, 0.1085, 0.5483], ["O", 0.2232, 0.9373, 0.543], ["O", 0.0418, 0.6592, 0.7834], ["O", 0.5006, 0.2864, 0.6607], ["O", 0.405, 0.1566, 0.4266], ["N", 0.255, 0.8458, 0.4247], ["Ge", 0.3343, 0.791, 0.8617], ["O", 0.868, 0.1384, 0.5897], ["Ge", 0.4591, 0.2058, 0.5672], ["O", 0.2952, 0.943, 0.9684], ["O", 0.3872, 0.2013, 0.8635], ["Al", 0.6515, 0.2423, 0.6316], ["O", 0.8602, 0.3703, 0.6963], ["O", 0.2078, 0.0536, 0.4752], ["O", 0.1286, 0.1113, 0.9934], ["O", 0.1564, 0.8859, 0.7628], ["Ge", 0.1417, 0.9137, 0.4552], ["O", 0.9942, 0.4926, 0.9143], ["Ge", 0.733, 0.206, 0.7925], ["Ge", 0.9635, 0.64, 0.7405], ["Ge", 0.9603, 0.0199, 0.607], ["O", 0.8284, 0.5931, 0.6582], ["O", 0.7089, 0.3898, 0.6258], ["Ge", 0.7904, 0.272, 0.8743], ["Ge", 0.741, 0.978, 0.6609], ["O", 0.2166, 0.7742, 0.8289], ["Ge", 0.3511, 0.0121, 0.9255], ["Ge", 0.422, 0.8522, 0.4385], ["O", 0.407, 0.4072, 0.9125], ["N", 0.7632, 0.4405, 0.8739], ["O", 0.5606, 0.5887, 0.9027], ["O", 0.4585, 0.7016, 0.428], ["O", 0.781, 0.4777, 0.9586], ["O", 0.7707, 0.2575, 0.5256], ["O", 0.039, 0.8635, 0.4889], ["Ge", 0.0232, 0.9102, 0.7369], ["O", 0.8003, 0.346, 0.7787], ["Ge", 0.2868, 0.5705, 0.7152], ["O", 0.2676, 0.5425, 0.957], ["O", 0.0358, 0.7395, 0.962], ["O", 0.1169, 0.6503, 0.4053], ["Ge", 0.5681, 0.7904, 0.6082], ["O", 0.3668, 0.6398, 0.5375], ["Ge", 0.0395, 0.3364, 0.9137], ["Al", 0.3254, 0.0072, 0.5121], ["O", 0.3663, 0.1519, 0.6051], ["O", 0.3807, 0.3733, 0.9968], ["Ge", 0.6118, 0.1294, 0.9328], ["O", 0.2904, 0.9188, 0.8901], ["O", 0.4138, 0.1298, 0.5269], ["Al", 0.233, 0.6663, 0.5659], ["O", 0.6374, 0.1426, 0.4044], ["O", 0.9974, 0.4628, 0.4312], ["O", 0.5312, 0.409, 0.8387], ["Ge", 0.5149, 0.4155, 0.6944], ["O", 0.8322, 0.4619, 0.4903], ["O", 0.0337, 0.3146, 0.9645], ["O", 0.6467, 0.6496, 0.6035], ["N", 0.3009, 0.6516, 0.7566], ["O", 0.9729, 0.9157, 0.5684], ["O", 0.9363, 0.8935, 0.9067], ["Ge", 0.1673, 0.0187, 0.6706], ["O", 0.3726, 0.4322, 0.716], ["O", 0.042, 0.5364, 0.7096], ["O", 0.7175, 0.6791, 0.429], ["O", 0.801, 0.3055, 0.4255], ["O", 0.7363, 0.0695, 0.9602], ["Ge", 0.9418, 0.4869, 0.672], ["O", 0.7156, 0.9054, 0.7053], ["N", 0.1582, 0.3169, 0.8818], ["O", 0.6498, 0.6391, 0.8278], ["O", 0.5823, 0.6546, 0.4963], ["Ge", 0.4021, 0.5722, 0.922], ["O", 0.0559, 0.0335, 0.7065], ["O", 0.6208, 0.3829, 0.7297], ["Ge", 0.5307, 0.252, 0.8512], ["O", 0.7053, 0.1321, 0.6623], ["O", 0.8272, 0.1883, 0.8328], ["O", 0.5807, 0.189, 0.808], ["Ge", 0.0497, 0.7637, 0.9092], ["O", 0.5557, 0.2334, 0.9664], ["Ge", 0.0858, 0.8572, 0.5385], ["Ge", 0.7421, 0.4164, 0.5319], ["Ge", 0.689, 0.5422, 0.6378], ["Ge", 0.3045, 0.287, 0.8989], ["O", 0.6081, 0.1856, 0.5857], ["Ge", 0.4754, 0.7515, 0.5194], ["Ge", 0.296, 0.7622, 0.6471], ["O", 0.0338, 0.0137, 0.4286], ["O", 0.3211, 0.6543, 0.887], ["Ge", 0.1982, 0.4871, 0.6328], ["O", 0.9724, 0.7753, 0.7136], ["N", 0.2623, 0.6056, 0.6651], ["O", 0.1662, 0.2121, 0.4115], ["O", 0.2359, 0.5122, 0.5842], ["N", 0.6426, 0.207, 0.8888], ["O", 0.2283, 0.8706, 0.6771], ["O", 0.8423, 0.6742, 0.9003], ["Ge", 0.6217, 0.7971, 0.8279], ["O", 0.8695, 0.8634, 0.403], ["O", 0.4429, 0.7027, 0.9555], ["Ge", 0.5791, 0.6103, 0.4472], ["O", 0.658, 0.9122, 0.623], ["O", 0.3084, 0.1643, 0.9344], ["O", 0.9992, 0.2473, 0.4752], ["O", 0.7097, 0.8746, 0.8628], ["O", 0.6236, 0.6168, 0.9964], ["O", 0.4397, 0.3663, 0.5629], ["O", 0.5235, 0.8272, 0.5613], ["Ge", 0.7471, 0.9482, 0.7527], ["Ge", 0.7925, 0.8275, 0.9023], ["N", 0.517, 0.9303, 0.4017], ["O", 0.8934, 0.9491, 0.6472], ["O", 0.1072, 0.0588, 0.6258], ["O", 0.2917, 0.1185, 0.6812], ["O", 0.8828, 0.9059, 0.9963], ["O", 0.1029, 0.7001, 0.5409], ["O", 0.9002, 0.9357, 0.7681], ["O", 0.2499, 0.3464, 0.6487], ["O", 0.5635, 0.5465, 0.6705], ["O", 0.5123, 0.0039, 0.9279], ["O", 0.4543, 0.7853, 0.6437], ["Al", 0.0978, 0.1547, 0.4513], ["Ge", 0.7758, 0.4229, 0.7363], ["N", 0.4185, 0.8801, 0.4897], ["Ge", 0.9048, 0.365, 0.4588], ["O", 0.0384, 0.4649, 0.6332], ["O", 0.8149, 0.578, 0.7455], ["N", 0.5285, 0.465, 0.4314], ["Ge", 0.1874, 0.7385, 0.7815], ["O", 0.7295, 0.1077, 0.7537], ["O", 0.9048, 0.2459, 0.907], ["O", 0.4699, 0.8319, 0.8386]]}, "structure_after_r2scan": {"lattice_angstrom": [[10.88, 0.0, 0.0], [0.0, 10.88, 0.0], [0.0, 0.0, 34.948]], "sites_fractional": [["Si", 0.962, 0.9639, 0.3873], ["Si", 0.3036, 0.2177, 0.3957], ["Si", 0.0356, 0.5213, 0.3914], ["Si", 0.2162, 0.74, 0.3857], ["Si", 0.5021, 0.081, 0.3961], ["Si", 0.7339, 0.2454, 0.3892], ["Si", 0.4439, 0.4597, 0.3878], ["Si", 0.7673, 0.7472, 0.3911], ["Si", 0.1674, 0.3958, 0.3558], ["Si", 0.3812, 0.1192, 0.3425], ["Si", 0.1094, 0.8728, 0.3461], ["Si", 0.372, 0.6317, 0.3511], ["Si", 0.6172, 0.3763, 0.3496], ["Si", 0.8759, 0.1296, 0.3519], ["Si", 0.6106, 0.8647, 0.3616], ["Si", 0.8797, 0.6135, 0.3513], ["Si", 0.0173, 0.2565, 0.3163], ["Si", 0.2453, 0.9936, 0.3099], ["Si", 0.9919, 0.7416, 0.3094], ["Si", 0.2579, 0.511, 0.3088], ["Si", 0.5014, 0.2535, 0.3087], ["Si", 0.7411, 0.998, 0.316], ["Si", 0.501, 0.7539, 0.3138], ["Si", 0.7474, 0.4984, 0.3119], ["Si", 0.125, 0.125, 0.2724], ["Si", 0.375, 0.375, 0.2724], ["Si", 0.125, 0.625, 0.2724], ["Si", 0.375, 0.875, 0.2724], ["Si", 0.625, 0.125, 0.2724], ["Si", 0.875, 0.375, 0.2724], ["Si", 0.625, 0.625, 0.2724], ["Si", 0.875, 0.875, 0.2724], ["Si", 0.0, 0.0, 0.2335], ["Si", 0.25, 0.25, 0.2335], ["Si", 0.0, 0.5, 0.2335], ["Si", 0.25, 0.75, 0.2335], ["Si", 0.5, 0.0, 0.2335], ["Si", 0.75, 0.25, 0.2335], ["Si", 0.5, 0.5, 0.2335], ["Si", 0.75, 0.75, 0.2335], ["Si", 0.125, 0.375, 0.1946], ["Si", 0.375, 0.125, 0.1946], ["Si", 0.125, 0.875, 0.1946], ["Si", 0.375, 0.625, 0.1946], ["Si", 0.625, 0.375, 0.1946], ["Si", 0.875, 0.125, 0.1946], ["Si", 0.625, 0.875, 0.1946], ["Si", 0.875, 0.625, 0.1946], ["Si", 0.0, 0.25, 0.1557], ["Si", 0.25, 0.0, 0.1557], ["Si", 0.0, 0.75, 0.1557], ["Si", 0.25, 0.5, 0.1557], ["Si", 0.5, 0.25, 0.1557], ["Si", 0.75, 0.0, 0.1557], ["Si", 0.5, 0.75, 0.1557], ["Si", 0.75, 0.5, 0.1557], ["Si", 0.125, 0.125, 0.1167], ["Si", 0.375, 0.375, 0.1167], ["Si", 0.125, 0.625, 0.1167], ["Si", 0.375, 0.875, 0.1167], ["Si", 0.625, 0.125, 0.1167], ["Si", 0.875, 0.375, 0.1167], ["Si", 0.625, 0.625, 0.1167], ["Si", 0.875, 0.875, 0.1167], ["Si", 0.0023, 0.998, 0.0785], ["Si", 0.2538, 0.2482, 0.0786], ["Si", 0.9984, 0.5032, 0.0766], ["Si", 0.2496, 0.7482, 0.0782], ["Si", 0.502, 0.9959, 0.0758], ["Si", 0.7508, 0.2491, 0.0775], ["Si", 0.5036, 0.4973, 0.0786], ["Si", 0.7439, 0.7516, 0.0754], ["Si", 0.1307, 0.3766, 0.0407], ["Si", 0.3765, 0.1221, 0.039], ["Si", 0.1247, 0.8717, 0.0402], ["Si", 0.3701, 0.6166, 0.0416], ["Si", 0.6315, 0.3754, 0.0392], ["Si", 0.8962, 0.1415, 0.0415], ["Si", 0.6097, 0.8651, 0.0323], ["Si", 0.8752, 0.6306, 0.0369], ["Si", 0.0416, 0.2265, 0.9998], ["Si", 0.2333, 0.01, 0.0027], ["Si", 0.9718, 0.7883, 0.0004], ["Si", 0.2764, 0.477, 0.9982], ["Si", 0.4854, 0.2686, 0.0035], ["Si", 0.7356, 0.9255, 0.9791], ["Si", 0.5014, 0.7024, 0.9949], ["Si", 0.7341, 0.519, 0.9993], ["O", 0.7048, 0.8207, 0.9475], ["Ge", 0.3294, 0.4276, 0.5307], ["O", 0.6479, 0.8417, 0.7826], ["N", 0.309, 0.3708, 0.3842], ["Ge", 0.8332, 0.5107, 0.9112], ["O", 0.2323, 0.7437, 0.6009], ["Ge", 0.6082, 0.5073, 0.8609], ["Ge", 0.3356, 0.2051, 0.6452], ["Ge", 0.7513, 0.092, 0.5467], ["O", 0.2206, 0.9142, 0.5408], ["O", 0.0281, 0.6366, 0.7801], ["O", 0.4888, 0.263, 0.6577], ["O", 0.4062, 0.1548, 0.4252], ["N", 0.2577, 0.8381, 0.4229], ["Ge", 0.3189, 0.7778, 0.8592], ["O", 0.8623, 0.1163, 0.5875], ["Ge", 0.4562, 0.1966, 0.5633], ["O", 0.284, 0.9349, 0.966], ["O", 0.3737, 0.194, 0.8591], ["Al", 0.6395, 0.2166, 0.6306], ["O", 0.8592, 0.3437, 0.691], ["O", 0.2086, 0.0405, 0.4746], ["O", 0.1274, 0.1096, 0.9906], ["O", 0.1507, 0.8576, 0.7585], ["Ge", 0.1435, 0.9007, 0.4545], ["O", 0.9885, 0.4808, 0.9098], ["Ge", 0.7284, 0.1879, 0.7918], ["Ge", 0.953, 0.6178, 0.7368], ["Ge", 0.9522, 0.9958, 0.6047], ["O", 0.8208, 0.5671, 0.6527], ["O", 0.6967, 0.3628, 0.6227], ["Ge", 0.7778, 0.2609, 0.8745], ["Ge", 0.7345, 0.9522, 0.6596], ["O", 0.1976, 0.7567, 0.8276], ["Ge", 0.3446, 0.0006, 0.9234], ["Ge", 0.4239, 0.8432, 0.4371], ["O", 0.388, 0.4005, 0.9092], ["N", 0.7512, 0.4289, 0.8744], ["O", 0.5454, 0.5792, 0.9012], ["O", 0.4648, 0.6954, 0.4247], ["O", 0.7819, 0.4745, 0.9581], ["O", 0.7615, 0.2453, 0.5266], ["O", 0.0412, 0.8425, 0.4869], ["Ge", 0.0158, 0.8863, 0.734], ["O", 0.8018, 0.3206, 0.7744], ["Ge", 0.2809, 0.546, 0.715], ["O", 0.2579, 0.5355, 0.9568], ["O", 0.0169, 0.7409, 0.9597], ["O", 0.118, 0.6423, 0.404], ["Ge", 0.5601, 0.7655, 0.6073], ["O", 0.3605, 0.6185, 0.5338], ["Ge", 0.0274, 0.3233, 0.9128], ["Al", 0.3238, 0.9895, 0.5117], ["O", 0.3428, 0.1623, 0.5978], ["O", 0.3801, 0.3703, 0.9949], ["Ge", 0.6009, 0.1199, 0.932], ["O", 0.2876, 0.9131, 0.8859], ["O", 0.4115, 0.1146, 0.524], ["Al", 0.2294, 0.6404, 0.5644], ["O", 0.6369, 0.1394, 0.4024], ["O", 0.9953, 0.4569, 0.4305], ["O", 0.5234, 0.3966, 0.8368], ["Ge", 0.5083, 0.3894, 0.6925], ["O", 0.8437, 0.4498, 0.4934], ["O", 0.0268, 0.3137, 0.9642], ["O", 0.6305, 0.6215, 0.6007], ["N", 0.289, 0.6193, 0.7578], ["O", 0.967, 0.8951, 0.5652], ["O", 0.9137, 0.8913, 0.9036], ["Ge", 0.1592, 0.9929, 0.6676], ["O", 0.37, 0.4094, 0.7157], ["O", 0.0343, 0.517, 0.7054], ["O", 0.7195, 0.6672, 0.4276], ["O", 0.7926, 0.3076, 0.4264], ["O", 0.7257, 0.0603, 0.9594], ["Ge", 0.9366, 0.4652, 0.6678], ["O", 0.7098, 0.8838, 0.7045], ["N", 0.1408, 0.284, 0.8806], ["O", 0.6429, 0.6232, 0.8271], ["O", 0.5796, 0.6403, 0.4944], ["Ge", 0.3883, 0.5643, 0.921], ["O", 0.0499, 0.0106, 0.7039], ["O", 0.6219, 0.3463, 0.7239], ["Ge", 0.5205, 0.2393, 0.8487], ["O", 0.6953, 0.1055, 0.6603], ["O", 0.8195, 0.1784, 0.8331], ["O", 0.574, 0.1777, 0.8056], ["Ge", 0.0359, 0.7719, 0.9076], ["O", 0.5505, 0.2312, 0.9642], ["Ge", 0.0829, 0.8339, 0.5369], ["Ge", 0.7739, 0.4033, 0.5387], ["Ge", 0.6787, 0.5154, 0.6349], ["Ge", 0.2928, 0.2753, 0.8959], ["O", 0.5955, 0.1584, 0.5852], ["Ge", 0.4705, 0.7335, 0.5179], ["Ge", 0.2915, 0.7375, 0.6459], ["O", 0.0349, 0.0015, 0.4283], ["O", 0.3047, 0.646, 0.8866], ["Ge", 0.195, 0.4654, 0.6317], ["O", 0.9599, 0.754, 0.7101], ["N", 0.2606, 0.5816, 0.6642], ["O", 0.1659, 0.1999, 0.4103], ["O", 0.2414, 0.4884, 0.5836], ["N", 0.6299, 0.192, 0.8869], ["O", 0.2163, 0.8441, 0.6746], ["O", 0.8339, 0.6654, 0.8983], ["Ge", 0.6065, 0.7789, 0.8268], ["O", 0.8669, 0.8577, 0.4024], ["O", 0.4342, 0.6955, 0.9544], ["Ge", 0.5794, 0.6003, 0.4451], ["O", 0.6566, 0.8829, 0.6211], ["O", 0.3099, 0.155, 0.9316], ["O", 0.9982, 0.2357, 0.4729], ["O", 0.6794, 0.8586, 0.8645], ["O", 0.6194, 0.6119, 0.9941], ["O", 0.4555, 0.3569, 0.5553], ["O", 0.5131, 0.8052, 0.5608], ["Ge", 0.7412, 0.9268, 0.752], ["Ge", 0.7744, 0.815, 0.9018], ["N", 0.5182, 0.9264, 0.401], ["O", 0.8865, 0.925, 0.6449], ["O", 0.0998, 0.0341, 0.6227], ["O", 0.2896, 0.0872, 0.6748], ["O", 0.875, 0.9068, 0.9966], ["O", 0.0983, 0.6765, 0.5401], ["O", 0.8954, 0.9125, 0.766], ["O", 0.235, 0.3254, 0.6519], ["O", 0.5561, 0.5206, 0.6684], ["O", 0.505, 0.9913, 0.9281], ["O", 0.4493, 0.7668, 0.6437], ["Al", 0.0996, 0.1423, 0.4506], ["Ge", 0.7748, 0.3927, 0.7316], ["N", 0.4175, 0.8639, 0.4885], ["Ge", 0.9058, 0.3575, 0.4588], ["O", 0.0344, 0.4486, 0.6288], ["O", 0.8058, 0.5505, 0.7394], ["N", 0.5216, 0.457, 0.429], ["Ge", 0.1751, 0.7134, 0.7802], ["O", 0.7252, 0.0857, 0.7538], ["O", 0.8893, 0.2366, 0.9086], ["O", 0.4496, 0.8043, 0.8314]]}, "definitions": "The barrier for holes is the channel's valence edge less the insulator's, and that for electrons is the insulator's conduction edge less the channel's. By our own rule, the glass's valence edge passes over one filled level for every 20 anions, which in oxides usually puts it 0.2 to 0.7 eV under the highest, and with nitrogen can put it further. Its conduction edge passes over up to as many empty levels that are spread over fewer than ten atoms.", "notes_on_the_results": {"why_null": "Most of this design's stacks have no gap, so charge can cross their interfaces and pin the line-up. The mean barriers are left null, as are those of each stack with no gap."}, "run_times": ["r²SCAN and HSE06 on the channel's crystal in our DFT code (8 atoms): 26 s on 16 vCPUs (Intel Xeon).", "melt, quench and vibrations of the glass with PET-MAD, 6 runs (117 atoms): 1,802 to 2,969 s each on 4 vCPUs (AMD EPYC, Intel Xeon).", "r²SCAN relaxation of the glass in our DFT code, 6 runs (117 atoms): 127 to 879 s each on 16 vCPUs (AMD EPYC, Intel Xeon).", "levels of the glass in our DFT code, once with HSE06 and twice with dielectric-dependent PBE0, 6 runs (117 atoms): 381 to 1,161 s each on 16 vCPUs (AMD EPYC, Intel Xeon).", "melt and quench of the insulator on the channel with PET-MAD, 10 runs (229 atoms): 546 to 2,068 s each on 16 vCPUs (AMD EPYC, Intel Xeon).", "r²SCAN relaxation of the stack in our DFT code, 10 runs (229 atoms): 94 to 533 s each on 16 vCPUs (AMD EPYC, Intel Xeon)."]}